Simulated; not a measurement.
{"formula": "BaZnTe2O7", "space_group": "Ama2", "property": "point defect", "of": {"defect": "Te vacancy", "site": ["Te", "4b", 0.25, 0.4266, 0.2547]}, "method": {"name": "HSE06 supercell at one k-point, with the atoms held where r²SCAN left them after a search in PBEsol, and corrected for its size", "program": "VASP 6.6.1, with our DFT code for the band gap and the permittivities, and pydefect 0.10.1 for the correction", "known_error": "Seven anion vacancies' levels were 0.5 eV from measured ones on average."}, "notes": ["Only the nearest neighbours are listed, so longer bonds may be left out.", "The remaining notes are on the crystal's structure and ground state.", "The gap of an oxide of Zn, Cd, In or tetravalent Sn in r²SCAN is often half the real one."], "caution": "Some of these results are doubtful; see the notes after them.", "values": {"host_band_gap_eV": 3.57, "stable_charges": null, "transition_levels": [{"charges": "+2/+1", "above_valence_band_eV": 0.08, "below_conduction_band_eV": 3.49}, {"charges": "+1/0", "above_valence_band_eV": 1.61, "below_conduction_band_eV": 1.96}, {"charges": "0/-2", "above_valence_band_eV": null, "below_conduction_band_eV": null}]}, "structure": {"cell": {"a": 5.56, "b": 15.405, "c": 7.323}, "sites": [["Ba", "4b", 0.25, 0.2105, 0], ["Zn", "4b", 0.25, 0.1152, 0.4838], ["Te", "4b", 0.25, 0.4223, 0.7385], ["Te", "4b", 0.25, 0.4266, 0.2547], ["O", "4a", 0, 0, 0.1287], ["O", "4b", 0.25, 0.3654, 0.4985], ["O", "4b", 0.25, 0.4841, 0.9669], ["O", "8c", 0.006, 0.1443, 0.6894], ["O", "8c", 0.0061, 0.3442, 0.8092]], "relaxed_in": "r²SCAN", "starting_structure": "a measured one from the Crystallography Open Database"}, "ground_state": {"method": "r²SCAN", "program": "our DFT code", "energy_above_hull_meV_per_atom": 0, "magnetic_order": "none"}, "notes_on_the_results": {"notes": ["Charges from +2 to −2 were calculated, in a supercell of 88 atoms whose images lie 10.2 Å apart. There, at one mean-value k-point, away from Γ, VASP relaxed 22 defect structures with PBEsol, and then, with r²SCAN, the best at each charge that the defect held. A relaxation stops, often at its first step in the second functional, once it is predicted to gain under 4 meV more in the first or 8 meV in the second, and that gain is counted. One that runs out of steps may have up to 50 meV left. The size correction (after Kumagai and Oba) uses a static permittivity of 9.3 to 19.0 by axis. Of two sites it is on the one that is lowest at a charge of 0, by 2.42 eV in PBEsol. Its other charges were started only there, and on another site its levels may differ.", "VASP then ran HSE06 on five of the defect's structures and on the perfect cell, with the atoms held. Those are the states that were stable in r²SCAN or might become so, and the hybrid hasn't tested any other charge. The valence-band top is the perfect cell's highest level, moved by r²SCAN's step from its k-point to the true top, and the gap of 3.6 eV is HSE06's by our DFT code. These values leave out spin–orbit coupling, which hardly changes the ground state's gap.", "The study in r²SCAN has these doubts. At a charge of −2, but for the move of the conduction-band bottom to HSE06's, electrons are bound hardly more deeply than in the perfect crystal, if at all, and may lie on the host. So that charge isn't counted. A separate search, for the crystal's neutral vacancies, which our DFT code relaxed from a learned potential's guesses, found this defect lower, with a formation energy at the valence-band top of 3.86 eV at a charge of 0, though perhaps on another site. So a stable charge or a level may be missing or wrong here. Whether a charge more negative than 0 is stable isn't known, since that turns on an energy that this method can't give. The hybrid ran only on its structures, so a level beside a charge of −2 isn't settled here either.", "As the Fermi level rises through the gap, the defect's charge seems to go from +2 to +1, then 0, then −2. (+2/+1) lies 0.08 eV above the valence-band top and 3.49 eV below the conduction-band bottom. (+1/0) lies 1.61 eV above the valence-band top and 1.96 eV below the conduction-band bottom. (0/−2) isn't settled, and came out 2.82 eV above the valence-band top and 0.76 eV below the conduction-band bottom. It takes more than one electron at once (negative U), and there the charge −1 lies 0.21 eV higher.", "Counting from the valence-band top, the study from r²SCAN's energies, in the same gap, has (+2/+1) at 0.24 eV; (+1/0) at 1.63 eV; (0/−2) at 2.93 eV. Not all of that study's levels are settled.", "At a charge of 0, one O atom nearby moves 2.1 Å, into the empty site, and then has 2 O at 1.41 to 1.55 Å. At a charge of +1, with one unpaired electron and 93% of the atoms' spin on two O, one O atom nearby moves 2.2 Å, into the empty site, and then has 2 O at 1.31 to 1.48 Å. At a charge of −2, one O atom nearby moves 2.0 Å, into the empty site, and then has 2 O at 1.43 to 1.52 Å. At a charge of +2, one O atom nearby moves 1.6 Å, and then has 1 O at 1.39 Å, while one other O atom moves 1.3 Å towards the site, and 4 atoms have between them formed 2 O–O bonds of 1.39 Å.", "At a charge of +1, HSE06 leaves a force of 1.9 eV/Å, net of any in the perfect cell, on an atom, so that state might gain up to some tenths of an eV by relaxing.", "At a charge of 0 at least one starting structure didn't settle, or rearranged the whole cell, and is left out. That near the valence-band top, and at so high a charge, (+2/+1) may not lie in the gap at all, given the error of the correction for the cell's size.", "In the study in r²SCAN, the last hole at a charge of +2 is bound hardly more deeply, if at all, than one that traps itself in the perfect crystal, which gains perhaps 0.29 eV with its self-interaction avoided. So it may belong or pass to the host, and that charge may not be stable. HSE06 often makes so wide a gap too narrow, by a few tenths of an eV or, in the widest, by over 2 eV, so levels may lie further from one edge or both than is given, and one just inside the true gap may be missed."]}, "run_times": {"this_property": ["Our DFT code, r²SCAN single point (22 atoms, 36 k-points): 19 s on 4 vCPUs (AMD EPYC).", "Our DFT code, HSE06 single point with band energies (22 atoms, 36 k-points, bands at 2 k-points): 2.7 min on 16 vCPUs (AMD EPYC).", "Our DFT code, r²SCAN single point with band energies (22 atoms, 64 k-points, bands at 4 k-points): 25 s on 4 vCPUs (AMD EPYC).", "Our DFT code, r²SCAN DFPT Γ-point phonons, permittivity and Born charges with their ground state (22 atoms, 48 k-points, further k-points of its own for the field's response): 2.1 min on 16 vCPUs (AMD EPYC).", "pydefect, finite-size charge corrections, 23 runs: 2 to 4 s each on 4 vCPUs (AMD EPYC), summing to 70 s.", "Its runs, timed or not, include those on the perfect crystal, and the semilocal search for the defect's structures."]}}